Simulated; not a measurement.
{"formula": "HfSnSb", "space_group": "P4/nmm", "property": "orbital make-up of the electronic states", "method": {"name": "r²SCAN, with Löwdin's projections of the states", "program": "our DFT code", "known_error": "In our tests on 61 crystals, our DFT code and VASP agreed within 0.05 eV on a centre and 1 point on a share nine times in ten, but another choice of orbitals often changes a share by 10 to 60% of itself, and typically moves a centre by 0.1 eV, or by 0.3 for an early metal's d and 0.7 for a metal's p."}, "notes": ["Our DFT code projects the states on free atoms' orbitals, made orthogonal by Löwdin's method, and our own script averages over energy, so counts and shares are approximate.", "A shell's centre is the mean energy of the middle 80% of its filled states, over all its element's atoms, and its marks are the means around their 10% and 90% points. Its count includes its share of the bonds, so a formally empty shell has one too.", "Energies are from the Fermi level, and states are counted down to −17 eV. A shell may have gaps between its marks, so its centre is a mean and needn't be a level. Weight in a distant band can pull a mark far out, and the centre too.", "Densities of states are of both spins, and are converged to about 5%, except beside narrow peaks and in dips. Those at the Fermi level are averaged over about 0.1 eV, so beside a steep edge they take in its tail.", "The rest of the states lies in shells that aren't named, such as most elements' outer s, or in no orbital, as between the atoms. Most metals' empty p shells aren't projected on, so their neighbours' counts and shares take in part of that weight.", "These states are calculated without spin–orbit coupling, which would split Hf 5d, Sb 5p and Sn 5p.", "The remaining notes are on the crystal's structure and ground state.", "r²SCAN puts grey tin, the reference for Sn, about 0.1 eV per atom too far below white tin, the metal (against the real difference in Mehl et al., arXiv:2010.07168). So a metal's formation energy can be about 0.1 eV too high for each Sn atom, as our fit to measured intermetallics also finds, with a wide scatter. That changes its energy above the hull only where elemental Sn is a competing phase."], "structure": {"origin_choice": 2, "cell": {"a": 4.016, "c": 8.764}, "sites": [["Hf", "2c", 0.25, 0.25, 0.2675], ["Sn", "2a", 0.75, 0.25, 0], ["Sb", "2c", 0.25, 0.25, 0.6156]], "relaxed_in": "r²SCAN", "starting_structure": "a calculated one from the Alexandria database"}, "values": {"filled_shells": {"Hf 5d": {"electrons_per_atom": 3.2, "centre_eV": -2.1, "lower_mark_eV": null, "upper_mark_eV": -0.4}, "Sn 5s": {"electrons_per_atom": 1.3, "centre_eV": -7.73, "lower_mark_eV": -10.9, "upper_mark_eV": -3.0}, "Sn 5p": {"electrons_per_atom": 2.7, "centre_eV": null, "lower_mark_eV": null, "upper_mark_eV": -0.8}, "Sb 5s": {"electrons_per_atom": 1.6, "centre_eV": -9.19, "lower_mark_eV": -10.7, "upper_mark_eV": -5.9}, "Sb 5p": {"electrons_per_atom": 3.5, "centre_eV": -2.6, "lower_mark_eV": -5.3, "upper_mark_eV": -0.8}}, "states_at_the_fermi_level_per_eV_per_atom": 0.39, "mean_states_per_eV_per_atom_in_ranges_from_the_fermi_level": {"−1.5 to 0 eV": 0.69, "−0.3 to 0 eV": 0.45, "0 to 0.3 eV": 0.36, "0 to 1.5 eV": 0.28}, "shares_at_the_fermi_level_percent": {"Hf 5d": 49, "Sb 5p": 26, "Sn 5p": 17, "Sn 5s": 3, "Sb 5s": 1, "the rest": 5}, "states_at_the_fermi_level_per_eV_per_atom_of_its_element": {"Hf 5d": 0.57, "Sn 5s": 0.03, "Sn 5p": 0.2, "Sb 5s": 0.017, "Sb 5p": 0.3}}, "ground_state": {"method": "r²SCAN", "program": "our DFT code", "energy_above_hull_meV_per_atom": 33, "magnetic_order": "none"}, "notes_on_the_results": {"notes": ["Part of Sn 5p lies far down, among the s bands, which pull its lower mark down to −8.6 eV, and can pull its centre too, which comes out at −3.44 eV, so neither is given as a value.", "Part of Hf 5d lies far down, among the s bands, which pull its lower mark down to −7.0 eV, so that isn't given as a value.", "Within 1.5 eV of the Fermi level the density of states, per eV and atom and averaged over about 0.1 eV, is highest (0.95) at −1.35 eV. It stays above half of that from −2.78 to −0.33 eV, which reaches beyond those 1.5 eV. Within 1.5 eV of the Fermi level it is lowest (0.13) at +1.15 eV."]}, "run_times": {"this_property": ["Our DFT code, r²SCAN single point with density of states (6 atoms, 324 k-points, 2,048-point k-mesh for the density of states): 53 s on 4 vCPUs (Intel Xeon)."]}}